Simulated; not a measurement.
{"formula": "Cs2CoO3", "space_group": "Cmce", "property": "dielectric response", "method": {"name": "r²SCAN+U (U = 2.3 eV on Co) finite displacements for the vibrations and the Born charges, by forces and Berry phases, and HSE06 perturbation theory for the electronic permittivity, at 0 K, in its magnetic order", "program": "dft", "known_error": "In our tests of this method on magnetic insulators in which HSE06 gave a value, most of them with a U, the electronic permittivity was typically 5% from the measured one (12 crystals, whose mean errors reached 10%), and the static one typically 7% (15, many measured at room temperature, whose mean errors reached 21%)."}, "notes": ["Perturbation theory here doesn't take r²SCAN with spin, so the electronic permittivity is HSE06's, on the same structure.", "The indices and the reflectance, at normal incidence, hold well below the gap and above the vibrations, and the polarisability is by Clausius and Mossotti's relation. A single permittivity is a mean over directions, and the single index and the reflectance follow from the mean electronic permittivity. The principal indices are listed lowest first, and the birefringence is their spread.", "Tensors have x along a and y in the plane of a and b, and a Born tensor is that of the atom at its site's listed position, with a row for each direction of the field. An element's sites are numbered in the structure's order.", "The listed frequencies are harmonic, at Γ and transverse, with each degenerate set given once. Stability away from Γ wasn't calculated.", "The remaining notes are on the crystal's structure and ground state.", "In our tests on oxides, the gap in r²SCAN with a U missed measured ones by 0.5 eV on average, and was about as often too wide as too narrow.", "r²SCAN+U can choose the wrong magnetic order, or give one to a crystal that really has none."], "structure": {"cell": {"a": 5.995, "b": 12.58, "c": 13.794}, "sites": [["Cs", "8f", 0, 0.0562, 0.1395], ["Cs", "8f", 0, 0.1377, 0.574], ["Co", "8f", 0, 0.2396, 0.3239], ["O", "8e", 0.25, 0.2659, 0.25], ["O", "8f", 0, 0.1044, 0.3563], ["O", "8f", 0, 0.1767, 0.9252]], "relaxed_in": "r²SCAN+U (U = 2.3 eV on Co)", "starting_structure": "a calculated one from the Materials Project"}, "values": {"static_permittivity": 9.17, "electronic_permittivity": 3.66, "ionic_permittivity": 5.52, "refractive_index": 1.91, "principal_refractive_indices": [1.838, 1.899, 1.995], "birefringence": 0.157, "reflectance_below_the_gap": 0.098, "electronic_polarisability_Å3_per_formula_unit": 14.6, "static_permittivity_tensor": [[9.28, 0, 0], [0, 8.63, 0], [0, 0, 9.61]], "electronic_permittivity_tensor": [[3.98, 0, 0], [0, 3.38, 0], [0, 0, 3.61]], "born_charges_e": [{"site": "Cs1", "mean": 1.37, "tensor": [[1.42, 0, 0], [0, 1.47, 0.25], [0, -0.03, 1.22]]}, {"site": "Cs2", "mean": 1.4, "tensor": [[1.36, 0, 0], [0, 1.17, -0.13], [0, -0.14, 1.66]]}, {"site": "Co", "mean": 2.42, "tensor": [[3.33, 0, 0], [0, 1.75, 0.18], [0, -0.14, 2.19]]}, {"site": "O1", "mean": -1.85, "tensor": [[-3.45, 0, 1.62], [0, -0.7, 0], [0.74, 0, -1.38]]}, {"site": "O2", "mean": -1.59, "tensor": [[-1.31, 0, 0], [0, -2.02, 0.3], [0, 0.76, -1.43]]}, {"site": "O3", "mean": -1.76, "tensor": [[-1.35, 0, 0], [0, -1.67, 0.58], [0, 0.79, -2.26]]}], "infrared_active_frequencies_cm-1": [28, 51, 60, 70, 72, 74, 84, 87, 108, 112, 127, 151, 152, 210, 228, 229, 288, 290, 303, 304, 348, 597, 655, 688, 689, 715, 716], "permittivity_that_each_adds": [0.48, 0.4, 0.23, 0.0, 0.15, 0.06, 0.22, 0.75, 0.64, 0.78, 0.15, 0.21, 0.21, 0.01, 0.0, 0.02, 0.07, 0.43, 0.0, 0.07, 0.03, 0.34, 0.11, 0.06, 0.11, 0.0, 0.0], "other_optical_frequencies_cm-1": [33, 34, 35, 46, 46, 50, 64, 66, 67, 68, 75, 76, 77, 80, 96, 108, 118, 123, 124, 137, 150, 157, 209, 210, 216, 217, 224, 276, 285, 286, 294, 304, 315, 344, 357, 358, 597, 670, 684, 709, 712, 717], "highest_polar_longitudinal_frequency_cm-1": 726}, "ground_state": {"method": "r²SCAN+U", "program": "dft", "energy_above_hull_meV_per_atom": 0, "magnetic_order": "antiferromagnetic"}, "notes_on_the_results": {"notes": ["Of the 5.52 that the ions add to the mean permittivity, 0.78 comes from the vibration at 112 cm⁻¹ (kinetic energy 37% Cs, 32% O and 31% Co), 0.75 from that at 87 cm⁻¹ (50% Cs, 27% O and 24% Co) and 0.64 from that at 108 cm⁻¹ (39% Co, 32% Cs and 29% O). The lowest vibration that adds 0.1 or more is at 28 cm⁻¹ (90% Cs), and adds 0.48. The polar vibrations' mean frequency, weighted by what each adds and taken over inverse squares, is 70 cm⁻¹.", "The lowest optical vibration's kinetic energy is 90% Cs, and the highest one's 98% O.", "The structure's symmetry forbids piezoelectricity.", "For comparison, the crystal was relaxed again and calculated wholly in PBEsol, with a U of 3.32 eV on Co. Its volume there is 3.2% smaller. Its gap on the k-mesh is then 1.26 eV. That gives a mean electronic permittivity of 4.75 and a static one of 10.7, with the lowest vibration at 29 cm⁻¹. That relaxation, and any run in PBEsol with phonons or Berry phases, count in this record's times, but not in its values."]}, "run_times": {"this_property": ["r²SCAN+U finite-difference Γ-point phonons with their ground state (48 atoms, 16 k-points, spin-polarised): 7.7 min on 16 vCPUs (AMD EPYC).", "r²SCAN+U single point with Berry-phase polarisation, 24 runs (48 atoms, 45 k-points, spin-polarised): 26 s to 4.1 min each on 16 vCPUs, summing to 50 min.", "HSE06 single point (48 atoms, 4 k-points, spin-polarised): 52 s on 16 vCPUs (AMD EPYC).", "HSE06 DFPT permittivity and Born charges with their ground state (48 atoms, 4 k-points, further k-points of its own for the field's response, spin-polarised): 16 min on 32 vCPUs (Intel Xeon).", "PBEsol+U single point (48 atoms, 8 k-points, spin-polarised): 45 s on 4 vCPUs (AMD EPYC).", "PBEsol+U single point (48 atoms, 40 k-points, spin-polarised): 32 s on 16 vCPUs (AMD EPYC).", "PBEsol+U relaxation (48 atoms, 8 k-points, spin-polarised, 6 steps): 23 s on 16 vCPUs (AMD EPYC).", "PBEsol+U single point with band energies, 3 runs (48 atoms, 40 k-points, spin-polarised): from 48 s (bands at 15 k-points) to 83 s (bands at 39 k-points) on 16 vCPUs (AMD EPYC), summing to 3.2 min.", "PBEsol+U DFPT Γ-point phonons, permittivity and Born charges with their ground state (48 atoms, 24 k-points, further k-points of its own for the field's response, spin-polarised): 23 min on 16 vCPUs (Intel Xeon).", "Together these used 31 vCPU-hours."]}}